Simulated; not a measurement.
{"formula": "Ca4Nb2O9", "space_group": "P2_1/c", "property": "point defect", "of": {"defect": "Ti on Nb's site", "site": ["Nb", "4e", 0.3301, 0.5082, 0.1621]}, "method": {"name": "r²SCAN supercell at one k-point, searched from several starting structures in PBEsol, relaxed in VASP, given its energies by single points in our DFT code, corrected for its size, and set against HSE06's band edges", "program": "VASP 6.6.1 for the supercells' structures, with our DFT code for their energies, our DFT code for the band edges and the permittivity, and pydefect 0.10.1 for the correction", "known_error": "Twenty-four acceptors' levels were 0.26 eV from measured ones on average, and mostly too deep; formation energies were 0.5 eV off for Schottky and Frenkel pairs, nearly all in halides, and a like calculation of neutral oxygen vacancies was 0.8 eV off. All those tests but the oxygen vacancies' had VASP's energies for the supercells, and not our DFT code's. The cells weren't relaxed again in our DFT code, which would usually change the energies only slightly. A capture's relaxation and emission peak are more sensitive to that."}, "notes": ["Where Ti has a partly filled d or f shell, its levels are less sure, since r²SCAN misplaces such a shell.", "The remaining notes are on the crystal's structure and ground state.", "In a wide-gap oxide of Ti, V, Nb, Ta, Mo or W, the gap in r²SCAN is typically 0 to 15% below the measured edge of absorption, by our tests."], "values": {"host_band_gap_eV": 4.95, "stable_charges": [2, 1, -1], "transition_levels": [{"charges": "+2/+1", "above_valence_band_eV": null, "below_conduction_band_eV": null}, {"charges": "+1/-1", "above_valence_band_eV": 1.32, "below_conduction_band_eV": 3.63}], "formation_energy_with_fermi_level_at_valence_band_top_eV": {"+2": null, "+1": null, "0": 1.63, "-1": 2.76}, "formation_energy_with_fermi_level_in_mid_gap_eV": 0.29, "growth_for_these_energies": {"favours_the_defect": "most", "chemical_potentials_from_elements_at_0_K_eV": {"Ti": -8.57, "Nb": -8.64}, "in_equilibrium_with": ["O₂ gas at 1000 K and 1 bar", "solid Ca₂TiO₄ (structure by analogy)"]}, "unpaired_electrons": {"+2": null, "+1": null, "-1": 0}, "capture_of_a_carrier": {"charge_before": 0, "captures": "electron", "zero_phonon_line_eV": 3.82, "relaxation_energy_eV": 1.55, "mean_phonon_energy_meV": 56, "huang_rhys_factor": 27.7, "classical_barrier_to_nonradiative_capture_eV": 0.83, "emission_peak_if_radiative_eV": 2.27, "emission_width_at_300_K_eV": 0.78}}, "structure": {"cell": {"a": 9.82, "b": 5.522, "c": 17.049, "beta": 123.98}, "sites": [["Ca", "2a", 0, 0, 0], ["Ca", "2d", 0.5, 0, 0.5], ["Ca", "4e", 0.0449, 0.0204, 0.3917], ["Ca", "4e", 0.2865, 0.5022, 0.7705], ["Ca", "4e", 0.3776, 0.0165, 0.0738], ["Nb", "4e", 0.1768, 0.5103, 0.3371], ["Nb", "4e", 0.3301, 0.5082, 0.1621], ["O", "4e", 0.0474, 0.7005, 0.7502], ["O", "4e", 0.1244, 0.616, 0.4246], ["O", "4e", 0.1714, 0.1699, 0.5515], ["O", "4e", 0.1995, 0.7019, 0.6291], ["O", "4e", 0.2232, 0.0926, 0.7342], ["O", "4e", 0.2636, 0.2096, 0.4026], ["O", "4e", 0.3798, 0.6778, 0.3989], ["O", "4e", 0.4435, 0.6183, 0.1066], ["O", "4e", 0.479, 0.2133, 0.2175]], "relaxed_in": "r²SCAN", "starting_structure": "a calculated one from the Materials Project"}, "ground_state": {"method": "r²SCAN", "program": "our DFT code", "energy_above_hull_meV_per_atom": 0, "magnetic_order": "none"}, "notes_on_the_results": {"notes": ["Charges from +3 to −1 were calculated, in a supercell of 120 atoms whose images lie 11.0 Å apart. There, at one mean-value k-point, away from Γ, VASP relaxed 14 defect structures with PBEsol, and then, with r²SCAN, the best at each charge that the defect held. A relaxation stops, often at its first step in the second functional, once it is predicted to gain under 4 meV more in the first or 8 meV in the second, and that gain is counted. One that runs out of steps may have up to 50 meV left. The size correction (after Kumagai and Oba) uses a static permittivity of 21 to 51 by axis. Of two sites it is on the one that is lowest at a charge of −1, by 0.04 eV in PBEsol. Its other charges were started only there, and on another site its levels may differ.", "Aligned by the mean electrostatic potential, HSE06's valence-band top lies 0.73 eV below r²SCAN's, and its conduction-band bottom 0.36 eV above r²SCAN's, whose gap is 3.86 eV with the supercell's settings. Unless it is said below, a deep level stays put while those edges move, so its depth changes by that edge's shift.", "The formation energies and levels are from single points in our DFT code with r²SCAN, at the same k-point, on the structures that VASP relaxed: the perfect cell's and the defect's at charges of +3, +2, +1, 0 and −1. The elements' energies are our DFT code's too, as the chemical potentials are. The structures, the spins, the orbitals that decide which states count and the relaxation that follows a capture are VASP's. So are r²SCAN's own gap and band edges above, and the energy by which the perfect crystal traps a carrier, which therefore compares only roughly with the energies here.", "The level (+1/−1) takes more than one electron at once (negative U), and there the charge 0 lies 0.19 eV higher.", "At a charge of −1, it has 6 O at 1.86 to 2.23 Å, where Nb had 6 O at 1.92 to 2.17 Å. At a charge of +1, it has 6 O at 1.86 to 2.07 Å, where Nb had 6 O at 1.92 to 2.17 Å, and lies 0.4 Å off the site, and 2 O atoms have moved 0.7 Å off their sites. At a charge of +2, with one unpaired electron and 86% of the atoms' spin on two O, it has 6 O at 1.81 to 2.18 Å, where Nb had 6 O at 1.92 to 2.17 Å, and lies 0.4 Å off the site, and one O atom has moved 0.9 Å off its site.", "At a charge of 0 the defect can capture an electron from the conduction-band bottom, which frees 3.82 eV. The atoms then move, by 3.2 amu^½ Å in mass-weighted distance, and give 1.55 eV to phonons, so the emission peaks at 2.27 eV. Of that relaxation, 0.34 eV is the correction for the cell's size, mostly for the ions' polarisation beyond it. The motion and its forces are only those within the cell. By the forces that set off that motion, the phonons' mean energy is 56 meV, and so the Huang–Rhys factor is 28. That makes the band 0.69 eV wide at half its height in the cold, and 0.78 eV at 300 K. The two states' parabolas cross 0.83 eV up, which is the classical barrier to capture without light. Any error in HSE06's gap passes into these energies. This capture is at the level (0/−1), 1.13 eV above the valence-band top and 3.82 eV below the conduction-band bottom. That isn't among the levels above, since the state at a charge of 0 misses being stable by 0.19 eV where it comes nearest. In that state, with one unpaired electron and 87% of the atoms' spin on two O, it has 6 O at 1.85 to 2.12 Å, where Nb had 6 O at 1.92 to 2.17 Å. Stiff modes rule the phonons' mean energy, so the Huang–Rhys factor is a lower bound. The electron is taken from its band's edge, though by this method it first traps itself in this crystal, by 0.40 eV, which would lower the zero-phonon line by as much. In our tests in GaN, this method's emission peaks were 0.15 to 0.9 eV too low.", "O₂ is taken as no richer than at 1000 K and 1 bar, and all else is at 0 K. With the Fermi level near enough to the valence-band top, or less than 2.19 eV below the conduction-band bottom, its energy is below zero, so it would form until it had pushed the Fermi level back.", "By this method, the last hole at a charge of +2 is bound hardly more deeply, if at all, than one that traps itself in the perfect crystal, which gains 1.05 eV with its self-interaction avoided. So it may belong or pass to the host, and that charge may not be stable. This Ti has no valence electron left to give once the defect's charge is −1, so at +1 the further holes are on the host's atoms, some of which may have formed a new bond. Only the nearest neighbours are listed, so longer bonds may be left out. In such a compound of Nb, HSE06's gap may be too wide as well as too narrow, and the levels' depths err with it. The edges' error also passes into the formation energies of charged states, and of those with a shallow or localised carrier.", "With two or more holes, this defect may have a lower structure than the search found, since two O atoms can then bond, and not every pair was tried. So the values that this is likeliest to change aren't given, and the others are for the structures that were found."]}, "run_times": {"this_property": ["Our DFT code, r²SCAN single point (60 atoms, 16 k-points): 16 s on 16 vCPUs (AMD EPYC).", "Our DFT code, r²SCAN single point, 6 runs (120 atoms, 1 k-point): from 55 s (charged cell) to 5.3 min (spin-polarised) on 4 vCPUs (Intel Xeon), summing to 15 min.", "Our DFT code, HSE06 single point with band energies (60 atoms, 8 k-points, bands at 4 k-points): 5.8 min on 32 vCPUs (AMD EPYC).", "Our DFT code, r²SCAN single point with band energies (60 atoms, 30 k-points, bands at 4 k-points): 19 s on 16 vCPUs (AMD EPYC).", "Our DFT code, r²SCAN DFPT Γ-point phonons, permittivity and Born charges with their ground state (60 atoms, 16 k-points, further k-points of its own for the field's response): 6.7 min on 16 vCPUs (AMD EPYC).", "pydefect, finite-size charge corrections, 17 runs: 2 to 5 s each on 4 vCPUs (AMD EPYC), summing to 57 s.", "Its runs, timed or not, include those on the perfect crystal, and any on an element, but not those behind its hull of competing phases."]}}